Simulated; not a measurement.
{"formula": "Mg3Se2S", "space_group": "Cc", "property": "point defect", "of": {"defect": "Fe on Mg's site", "site": ["Mg", "4a", 0.0032, 0.2436, 0.5133]}, "method": {"name": "r²SCAN+rVV10 supercell at one k-point, searched from several starting structures in PBEsol, corrected for its size, and set against HSE06's band edges", "program": "VASP 6.6.1, with our DFT code for the band edges and the permittivity, and pydefect 0.10.1 for the correction", "known_error": "Twenty-nine levels of Ti to Cu, nearly all in tetrahedral semiconductors, were 0.2 eV from measured ones on average, but both in gaps of over 3.5 eV were 0.8 too high; formation energies were 0.5 eV off for Schottky and Frenkel pairs, nearly all in halides, and a like calculation of neutral oxygen vacancies was 0.8 eV off."}, "notes": ["Where Fe has a partly filled d or f shell, its levels are less sure, since r²SCAN misplaces such a shell.", "An electron that might trap itself beside it wasn't sought. Only the nearest neighbours are listed, so longer bonds may be left out. HSE06 often makes so wide a gap too narrow, by a few tenths of an eV or, in the widest, by over 2 eV, so levels may lie further from one edge or both than is given, and one just inside the true gap may be missed. The edges' error also passes into the formation energies of charged states, and of those with a shallow or localised carrier.", "The remaining notes are on the crystal's structure and ground state.", "The gap in r²SCAN+rVV10 is typically 20 to 30% too narrow, by our tests."], "caution": "Some of these results are doubtful; see the notes after them.", "structure": {"cell": {"a": 7.143, "b": 12.379, "c": 7.138, "beta": 109.4}, "sites": [["Mg", "4a", 0, 0.0774, 0], ["Mg", "4a", 0.0032, 0.2436, 0.5133], ["Mg", "4a", 0.0176, 0.4162, 0.0138], ["Se", "4a", 0.3811, 0.0839, 0.1337], ["Se", "4a", 0.3824, 0.2525, 0.6336], ["S", "4a", 0.3818, 0.4186, 0.1342]], "relaxed_in": "r²SCAN+rVV10", "starting_structure": "a calculated one from the Alexandria database"}, "values": {"host_band_gap_eV": 3.85, "stable_charges": [1, 0, -1], "transition_levels": [{"charges": "+1/0", "above_valence_band_eV": 1.5, "below_conduction_band_eV": 2.35}, {"charges": "0/-1", "above_valence_band_eV": 3.62, "below_conduction_band_eV": 0.23}], "formation_energy_with_fermi_level_at_valence_band_top_eV": {"+1": -1.06, "0": 0.44, "-1": 4.06}, "formation_energy_with_fermi_level_in_mid_gap_eV": 0.44, "growth_for_these_energies": {"favours_the_defect": "most", "chemical_potentials_from_elements_at_0_K_eV": {"Fe": 0.0, "Mg": -2.18}, "in_equilibrium_with": ["the phases into which the crystal would decompose, in its place", "solid MgSe from the Materials Project", "solid FeSe from the Materials Project"]}, "unpaired_electrons": {"+1": 5, "0": 4, "-1": 3}, "capture_of_a_carrier": {"charge_before": 1, "captures": "electron", "zero_phonon_line_eV": 2.35, "relaxation_energy_eV": 0.37, "mean_phonon_energy_meV": 36, "huang_rhys_factor": 10.1, "classical_barrier_to_nonradiative_capture_eV": 2.69, "emission_peak_if_radiative_eV": 1.99, "emission_width_at_300_K_eV": 0.35}}, "ground_state": {"method": "r²SCAN+rVV10", "program": "our DFT code", "energy_above_hull_meV_per_atom": 39, "magnetic_order": "none"}, "notes_on_the_results": {"notes": ["Charges from +2 to −2 were calculated, in a supercell of 48 atoms whose images lie 10.9 Å apart. There, at one mean-value k-point, away from Γ, VASP relaxed 27 defect structures with PBEsol, and then, with r²SCAN+rVV10, the best at each charge that the defect held. A relaxation stops, often at its first step in the second functional, once it is predicted to gain under 4 meV more in the first or 8 meV in the second, and that gain is counted. One that runs out of steps may have up to 50 meV left. The size correction (after Kumagai and Oba) uses a static permittivity of 6.5. Of three sites it is on the one that is lowest at a charge of 0, by 0.07 and 0.14 eV in PBEsol. Its other charges were started only there, and on another site its levels may differ.", "Aligned by the mean electrostatic potential, HSE06's valence-band top lies 0.36 eV below r²SCAN+rVV10's, and its conduction-band bottom 0.03 eV above r²SCAN+rVV10's, whose gap is 3.46 eV with the supercell's settings. Unless it is said below, a deep level stays put while those edges move, so its depth changes by that edge's shift.", "At a charge of 0, with four unpaired electrons and 95% of the atoms' spin on one Fe, it has 1 S at 2.37 Å and 3 Se at 2.50 Å, where Mg had 1 S at 2.45 Å and 3 Se at 2.56 Å. At a charge of −1, with three unpaired electrons and 99% of the atoms' spin on one Fe, it has 1 S at 2.36 Å and 3 Se at 2.50 Å, where Mg had 1 S at 2.45 Å and 3 Se at 2.56 Å. At a charge of +1, with five unpaired electrons and 86% of the atoms' spin on one Fe, it has 1 S at 2.32 Å and 3 Se at 2.43 Å, where Mg had 1 S at 2.45 Å and 3 Se at 2.56 Å.", "These energies put the crystal 39 meV per atom above its competing phases of other formulas, so it is taken as level with them, which narrows the chemical potentials' range or fixes them.", "At a charge of +1 the defect can capture an electron from the conduction-band bottom, which frees 2.35 eV. The atoms then move, by 1.4 amu^½ Å in mass-weighted distance, and give 0.37 eV to phonons, so the emission peaks at 1.99 eV. Of that relaxation, 0.16 eV is the correction for the cell's size, mostly for the ions' polarisation beyond it. The motion and its forces are only those within the cell. By the forces that set off that motion, the phonons' mean energy is 36 meV, and so the Huang–Rhys factor is 10. That makes the band 0.27 eV wide at half its height in the cold, and 0.35 eV at 300 K. The two states' parabolas cross 2.7 eV up, which is the classical barrier to capture without light. Any error in HSE06's gap passes into these energies. Stiff modes rule the phonons' mean energy, so the Huang–Rhys factor is a lower bound. This isn't the light of a transition within Fe's own d or f shells, which wasn't calculated. In our tests in GaN, this method's emission peaks were 0.15 to 0.9 eV too low.", "With the Fermi level less than 1.06 eV above the valence-band top its energy is below zero, so it would form until it had pushed the Fermi level back."]}, "run_times": {"this_property": ["Our DFT code, r²SCAN single point (12 atoms, 36 k-points): 11 s on 4 vCPUs (Intel Xeon Platinum 8488C).", "Our DFT code, r²SCAN single point (12 atoms, 135 k-points): 3 s on one H100 GPU.", "Our DFT code, r²SCAN single point with band energies, 3 runs (12 atoms): from 11 s (36 k-points, bands at 13 k-points) to 34 s (36 k-points, bands at 78 k-points) on 4 vCPUs, summing to 62 s.", "Our DFT code, HSE06 single point with band energies (12 atoms, 3×3×3 k-mesh, bands at 3 k-points): 65 s on 16 vCPUs (AMD EPYC).", "Our DFT code, r²SCAN DFPT Γ-point phonons, permittivity and Born charges with their ground state (12 atoms, 36 k-points, further k-points of its own for the field's response): 52 s on 16 vCPUs (AMD EPYC).", "pydefect, finite-size charge corrections, 25 runs: 2 to 3 s each on 4 vCPUs, summing to 58 s.", "Its runs, timed or not, include those on the perfect crystal, and any on an element, but not those behind its hull of competing phases."]}}